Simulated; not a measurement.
{"formula": "Ta2SiTe4", "space_group": "P2_1/c", "property": "relaxed structure and formation energy", "method": {"name": "r²SCAN+rVV10", "program": "our DFT code", "known_error": "On layered crystals in our tests, it missed measured formation enthalpies by 0.08 eV per atom and volumes by 1.9% on average. Its competing phases and elements may have used any of our builds. Put on one zero, their energies agreed within 0.13 meV per atom in nine of ten, but about one magnetic run in fifty ended in another state."}, "notes": ["A learned potential took the relaxation's first steps, and DFT finished it. No distortion of lower symmetry was looked for, except any that an order of spins or orbitals brings, so the crystal may be unstable against one.", "The values with spin–orbit coupling rest on a further run, with no atom moved. All the others leave it out. In our tests on six compounds, our DFT code and VASP differed by 0.01 eV per atom on average in the coupling's effect on the formation energy.", "The hull is built from a list of measured and predicted phases of these elements, in the same method. Most of those were relaxed by a learned potential and then loosely by DFT, which in a few left the potential's cell as it was.", "In our tests the cohesive energies of 22 transition metals missed by 0.4 eV per atom on average, and a compound carries its elements' errors in proportion.", "A label such as Ta1 counts that element's sites, in the structure's order.", "The formation energy is relative to bcc Ta, diamond Si and trigonal Te.", "Our list of phases has no other structure of this formula, so none was compared."], "caution": "Some of these results are doubtful; see the notes after them.", "values": {"formation_energy_eV_per_atom": -0.451, "energy_above_hull_meV_per_atom": 0, "cohesive_energy_eV_per_atom": 4.95, "band_gap_eV": 0.13, "gap_is_direct": false, "least_direct_gap_eV": 0.38, "density_g_per_cm3": 8.3, "volume_Å3_per_atom": 25.73, "magnetic_order": "none", "formation_energy_with_spin_orbit_eV_per_atom": -0.44, "band_gap_with_spin_orbit_eV": 0.09, "least_direct_gap_with_spin_orbit_eV": 0.36, "dimensions_of_bonding": 2, "is_polar": false, "nearest_neighbours_Å": {"Si–Te": 2.71, "Ta–Si": 2.74}, "neighbours": {"Ta1 and Ta2": "2 Si at 2.74 to 2.82 Å, 6 Te at 2.82 to 2.96 Å and 3 Ta (1 at 2.86 and 2 at 3.46 to 3.47 Å) [TaTe₆ trigonal prism]", "Si": "4 Te (2 at 2.71 and 2 at 2.72 Å) and 4 Ta (1 at 2.74, 1 at 2.75 and 2 at 2.82 Å)", "Te1, Te2, Te3 and Te4": "1 Si at 2.71 to 2.72 Å and 3 Ta at 2.82 to 2.96 Å"}, "lowest_mixture_of_other_formulas": [{"formula": "Ta3SiTe6", "space_group": "Pnma", "share_of_atoms": 0.899, "formation_energy_eV_per_atom": -0.446, "structure_is_from": "the Materials Project"}, {"formula": "Si2Te3", "space_group": "P1", "share_of_atoms": 0.053, "formation_energy_eV_per_atom": -0.097, "structure_is_from": "our own calculations"}, {"formula": "TaSi2", "space_group": "P6_422", "share_of_atoms": 0.048, "formation_energy_eV_per_atom": -0.486, "structure_is_from": "the Materials Project"}], "energy_above_that_mixture_meV_per_atom": -22}, "structure": {"cell": {"a": 6.342, "b": 7.87, "c": 15.09, "beta": 106.91}, "sites": [["Ta", "4e", 0.1463, 0.036, 0.2498], ["Ta", "4e", 0.3539, 0.7133, 0.2501], ["Si", "4e", 0.25, 0.1254, 0.7503], ["Te", "4e", 0.0644, 0.2364, 0.8808], ["Te", "4e", 0.116, 0.7347, 0.8806], ["Te", "4e", 0.3841, 0.5156, 0.6191], ["Te", "4e", 0.4349, 0.0152, 0.6195]], "relaxed_in": "r²SCAN+rVV10", "before_relaxation": {"source": "a guess, made by putting other elements into another crystal's structure, and relaxing or resizing it with learned potentials", "space_group": "P2_1/c", "cell": {"a": 6.375, "b": 7.941, "c": 15.491, "beta": 106.23}, "sites": [["Ta", "4e", 0.1459, 0.0355, 0.25], ["Ta", "4e", 0.3543, 0.7133, 0.25], ["Si", "4e", 0.2501, 0.1255, 0.7501], ["Te", "4e", 0.0602, 0.2362, 0.8765], ["Te", "4e", 0.1115, 0.7359, 0.8762], ["Te", "4e", 0.3884, 0.5153, 0.6236], ["Te", "4e", 0.4398, 0.0152, 0.6236]]}}, "notes_on_the_results": {"notes": ["With a gap as narrow as this crystal's, r²SCAN+rVV10 can put the wrong valley lowest, as it does in Ge.", "Through its 6 Te, each Ta shares a face with 1 Ta, and edges with 4 Ta and 3 Si. Through its 4 Te, Si shares edges with 6 Ta.", "The strongest bonds, judged by their lengths, form layers, and the shortest contact between those is Te–Te at 3.93 Å.", "The relaxed crystal is itself among the listed phases, one built by analogy with a form of Nb₂SiTe₄.", "No moments survive from a start with parallel spins.", "The band gap is indirect, from Γ to a point near k = (0, 0.25, 0). At their nearest, the two edges' k-points lie 0.20 Å⁻¹ apart. The least direct gap lies at a point near k = (0, 0.18, 0). Here k is in the reciprocal axes of the conventional cell.", "Spin–orbit coupling changes the gap by at most a third, and on average narrows the direct gaps by under a third of the least one, so the bands are taken not to be inverted by it. Its band edges weren't searched for again with spin–orbit coupling, so its gap with that may be too wide.", "In r²SCAN+rVV10, a gap as narrow as this crystal's is often half the real one, or less."]}, "run_times": {"relaxation_and_ground_state": ["The learned potential PET-MAD, first guess at the structure, which DFT may not use (28 atoms): 14 s on 4 vCPUs (AMD EPYC).", "Our DFT code, r²SCAN+rVV10 single point, 5 runs (28 atoms): from 7 s (24 k-points, light settings) to 33 s (96 k-points) on 16 vCPUs (AMD EPYC), summing to 87 s.", "Our DFT code, r²SCAN+rVV10 relaxation, 2 runs (28 atoms): 23 s (60 k-points, 2 steps) and 27 s (30 k-points, 7 steps) on 16 vCPUs (AMD EPYC).", "Our DFT code, r²SCAN+rVV10 single point with band energies, 2 runs (28 atoms, 36 k-points): 21 s (bands at 14 k-points) and 59 s (bands at 92 k-points) on 16 vCPUs (AMD EPYC).", "Our DFT code, r²SCAN+rVV10+SOC single point with band energies (28 atoms, 24 k-points, bands at 16 k-points): 50 s on 16 vCPUs (AMD EPYC).", "Together these used 72 vCPU-minutes."]}}